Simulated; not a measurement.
{"formula": "AuGa2", "space_group": "Fm-3m", "property": "the elastic constants, and the bulk, shear and Young's moduli, in a hybrid", "method": {"name": "small strains in a hybrid, starting from the crystal as relaxed in r²SCAN0", "program": "dft", "run_in": "r²SCAN0", "as_run": ["The DFT code strained the relaxed crystal in r²SCAN0. Its stresses are corrected for a coarse k-mesh by runs of r²SCAN. r²SCAN has next to no gap there, so a second coarse mesh checks that correction. With unscreened exchange a metal's shear constants may be further off."], "in_general": "The crystal is strained slightly along each independent direction, in the hybrid that relaxed it and its own magnetic order. Each cell's atoms are relaxed on a coarse k-mesh, and r²SCAN's change of stress on a fine one corrects for that, except in a magnetic or correlated insulator, or where a strain nearly closes r²SCAN's gap. The moduli are Hill's means at 0 K. The DFT code relaxes the crystal and each strained cell's atoms, and gives the stresses. Our own scripts combine them and fit the constants.", "caveats": ["Those differ slightly, which adds to the error of any difference between the runs, and can by itself fail a check."]}, "notes": ["The DFT code strained the relaxed crystal in r²SCAN0. Its stresses are corrected for a coarse k-mesh by runs of r²SCAN. r²SCAN has next to no gap there, so a second coarse mesh checks that correction. With unscreened exchange a metal's shear constants may be further off."], "caution": "Some of these results are doubtful; see the notes after them.", "structure": {"cell": {"a": 6.033}, "sites": [["Au", "4a", 0, 0, 0], ["Ga", "8c", 0.25, 0.25, 0.25]], "relaxed_in": "r²SCAN0", "starting_structure": "a measured one from the Crystallography Open Database"}, "values": {"bulk_modulus_in_GPa": 99, "shear_modulus_in_GPa": 27, "Young's_modulus_in_GPa": 74}, "notes_on_the_results": {"notes": ["Elastic constants in GPa (atoms relaxed under strains of about 2%): C₁₁ = 117, C₁₂ = 90.6, C₄₄ = 43.3.", "A polycrystal, by Hill's mean: bulk modulus 99.3 GPa, shear modulus 26.8 GPa, Young's modulus 73.8 GPa, Poisson's ratio 0.38. The crystal is so anisotropic that the mean is only a rough guide, since Reuss's and Voigt's bounds put the shear modulus between 22.5 and 31.2 GPa.", "With 729 k-points on the coarse mesh in place of 432, the bulk and shear moduli are 99.3 and 24.1 GPa, and single strains' stiffnesses move by up to 13%.", "Held at r²SCAN0's lattice and not its own, and with its atoms relaxed, r²SCAN gives a bulk modulus of 109 GPa and a shear modulus of 18.9 GPa."], "on_the_method": {"caveats": ["With 729 k-points on the coarse mesh in place of 432, the bulk and shear moduli are 99.3 and 24.1 GPa, and single strains' stiffnesses move by up to 13%."]}}, "run_times": {"this_calculation": ["r²SCAN relaxation in a fixed cell for the elastic constants (3 atoms, 17×17×17 k-mesh, 1 step): 8 s on 4 vCPUs (AMD EPYC).", "r²SCAN relaxation in a fixed cell for the elastic constants, 2 runs (3 atoms, 17×17×17 k-mesh): 31 s (4 steps) and 61 s (3 steps) on 16 vCPUs.", "r²SCAN0 relaxation in a fixed cell for the elastic constants, 2 runs (3 atoms, 432 k-points, 4 steps): 1.9 to 2.4 min each on 16 vCPUs (AMD EPYC).", "r²SCAN single point for the elastic constants, 4 runs (3 atoms): from 3 s to 6 s (both of those: 432 k-points) on 4 vCPUs (AMD EPYC), summing to 16 s.", "r²SCAN single point for the elastic constants, 2 runs (3 atoms, 17×17×17 k-mesh): 13 to 22 s each on 4 vCPUs (AMD EPYC).", "r²SCAN0 single point for the elastic constants, 2 runs (3 atoms, 9×9×9 k-mesh): 41 to 50 s each on 16 vCPUs (AMD EPYC).", "Together these used 2.0 vCPU-hours."]}}